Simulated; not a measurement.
{"formula": "Ba2FeMoO6", "space_group": "Immm", "property": "surface energy and band edges", "of": {"face": "(0 1 1)", "termination": "half a plane of Fe, with BaO3 at 1.23 Å beneath it as cut"}, "method": {"name": "r²SCAN+U (U = 2.5 eV on Fe and 2.7 eV on Mo) on a slab", "program": "dft"}, "notes": ["Those differ slightly, which adds to the error of any difference between the runs, and can by itself fail a check.", "The cut leaves half of one plane on each side, and a face that ends in a whole plane can have very different values.", "In the slab, the orbitals that have a U started from the crystal's own filling. The free atoms were slightly shaken. The outer ions' other fillings weren't searched, and one may lie lower.", "The slab is bare and stoichiometric. A learned potential (PET-OMat) chose its cut and starting positions, from which r²SCAN+U relaxed it.", "The remaining notes are on the crystal's structure and ground state.", "In our tests on oxides, the gap in r²SCAN with a U missed measured ones by 0.5 eV on average, and was about as often too wide as too narrow.", "r²SCAN+U can choose the wrong magnetic order, or give one to a crystal that really has none.", "With a U, an order of the d orbitals can distort a crystal far more than it really does."], "caution": "Some of these results are doubtful; see the notes after them.", "values": {"surface_energy_J_per_m2": null, "ionisation_energy_eV": null, "electron_affinity_eV": null}, "structure": {"cell": {"a": 5.69, "b": 5.764, "c": 8.213}, "sites": [["Ba", "4i", 0, 0, 0.2483], ["Fe", "2b", 0, 0.5, 0.5], ["Mo", "2d", 0.5, 0, 0.5], ["O", "4j", 0.5, 0, 0.2655], ["O", "8n", 0.2394, 0.2631, 0]], "relaxed_in": "r²SCAN+U (U = 2.5 eV on Fe and 2.7 eV on Mo)", "starting_structure": "a measured one from the Crystallography Open Database", "slab": {"atoms": 60, "thickness_A": 14.2, "surface_cell": {"a": 5.77, "b": 9.9, "gamma": 89.1}}}, "ground_state": {"method": "r²SCAN+U", "program": "dft", "energy_above_hull_meV_per_atom": 0, "magnetic_order": "antiferromagnetic"}, "notes_on_the_results": {"notes": ["The slab, or the cell that it's set against, may not have kept the crystal's state of spins and orbitals. So its figures are unreliable, and none is given as a value.", "The cut breaks 21.0 Ba–O (2.88 Å) and 10.5 Fe–O (2.12 to 2.18 Å) bonds per nm², for the two new faces together.", "The remaining notes are on the crystal's structure and ground state.", "The crystal's structure is within 0.1 Å of space group Fm-3m.", "The crystal's relaxation began in space group Fm-3m with 10 atoms in the primitive cell, and didn't keep that symmetry."], "on_the_method": {"known_error": "None applies, since it gives no value."}}, "run_times": {"this_property": ["The learned potential PET-OMat, first guess at the structure, which DFT may not use (20 atoms): 9 s on 4 vCPUs (AMD EPYC).", "The learned potential PET-OMat, screening and relaxations of candidate slabs, 4 runs: from 68 s (at most 96 atoms, 1 face) to 7.7 min (at most 200 atoms, 2 faces) on 16 vCPUs (Intel Xeon), summing to 13 min.", "r²SCAN+U relaxation in a fixed cell, 8 runs (spin-polarised): from 1.9 min (20 atoms, 108 k-points, 7 steps) to 21 min (80 atoms, 9 k-points, cell with vacuum, 13 steps) on 16 vCPUs (AMD EPYC), summing to 63 min.", "r²SCAN+U single point, 12 runs (spin-polarised): from 23 s (20 atoms, 100 k-points) to 7.4 min (60 atoms, 25 k-points, cell with vacuum) on 16 vCPUs (AMD EPYC), summing to 28 min.", "r²SCAN+U single point, 3 runs (spin-polarised, cell with vacuum): from 12 min (60 atoms, 100 k-points) to 37 min (100 atoms, 60 k-points) on 32 vCPUs (AMD EPYC), summing to 64 min.", "r²SCAN+U relaxation in a fixed cell, with its SCF unconverged (60 atoms, 12 k-points, spin-polarised, cell with vacuum, 5 steps): 1.7 h on 16 vCPUs (AMD EPYC).", "r²SCAN+U relaxation in a fixed cell (60 atoms, 12 k-points, spin-polarised, cell with vacuum, 12 steps): 1.7 h on 32 vCPUs (AMD EPYC).", "r²SCAN+U single point with band energies (20 atoms, 64 k-points, bands at 1 k-point, spin-polarised): 15 s on 16 vCPUs (AMD EPYC).", "r²SCAN+U single point with band energies (20 atoms, 30 k-points, bands at 1 k-point, spin-polarised): 23 s on 4 vCPUs (AMD EPYC).", "HSE06 single point with band energies (20 atoms, 30 k-points, bands at 3 k-points, spin-polarised): 99 s on 16 vCPUs (AMD EPYC).", "PBEsol+U single point, 2 runs (20 atoms, 15 k-points, spin-polarised): 12 to 15 s each on 4 vCPUs (AMD EPYC).", "PBEsol+U search for the lowest filling of the orbitals (20 atoms, 15 k-points, spin-polarised, light settings): 51 s on 4 vCPUs (AMD EPYC).", "HSE06 single point with band energies (20 atoms, 30 k-points, bands at 3 k-points, spin-polarised): 4.3 min on 16 vCPUs (AMD EPYC).", "Together these used 145 vCPU-hours.", "These runs were for 5 cuts of its faces together."]}}